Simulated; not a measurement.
{"formula": "Hg5O4Br2", "space_group": "Ibam", "property": "large polarons", "method": {"name": "r²SCAN, by Fröhlich's model and Feynman's solution of it, from the band masses, the Born charges and the vibrations at Γ", "program": "dft", "known_error": "In our tests on six simple semiconductors and halides, the electrons' coupling lay within 20% of the value that follows from measurements in five (listed by Devreese, arXiv:cond-mat/0004497) and was half of it in CuCl (whose measured phonon we took from memory), and holes, edges of d or f bands and compounds of Pb, Bi or Po weren't tested."}, "notes": ["Spin–orbit coupling is left out. Where an edge is made of the levels of Hg or Br, other than s levels, it can change that carrier's mass severalfold, and the other values change with the mass.", "Masses are in electron masses, at the polar phonons' energy from each band edge, and α is the Fröhlich coupling. The model leaves out short-range forces, which can trap a carrier whatever its α.", "Here k is in the reciprocal vectors of the cell that is given."], "caution": "Some of these results are doubtful; see the notes after them.", "values": {"electron_frohlich_coupling": null, "electron_polaron_binding_meV": null, "electron_polaron_mass_m_e": null, "hole_frohlich_coupling": null, "hole_polaron_binding_meV": null, "hole_polaron_mass_m_e": null, "mean_longitudinal_polar_phonon_meV": null}, "structure": {"cell": {"a": 6.247, "b": 12.058, "c": 11.678}, "sites": [["Hg", "4a", 0, 0, 0.25], ["Hg", "8g", 0, 0.3433, 0.25], ["Hg", "8j", 0.2148, 0.1421, 0], ["O", "16k", 0.2028, 0.1437, 0.178], ["Br", "8j", 0.2313, 0.3924, 0]], "relaxed_in": "r²SCAN", "starting_structure": "a measured one from the Crystallography Open Database"}, "ground_state": {"method": "r²SCAN", "program": "dft", "energy_above_hull_meV_per_atom": 0, "magnetic_order": "none"}, "notes_on_the_results": {"notes": ["A polar vibration is so soft that the coupling depends on small errors in the forces. The lowest polar one lies at 24 cm⁻¹, and its kinetic energy is 89% Hg and 10% Br. Adding (2.5 meV)² to the square of each vibration's energy changes the coupling by more than our limit of 8%.", "ε∞ is 5.91 and ε₀ is 18.5, and 1/ε∞ − 1/ε₀, as a mean over directions, is 0.111. The longitudinal polar modes that screen most lie between 4 and 72 meV. One mean stands for them only roughly. Of all this, only ε∞ counts as a value.", "Electrons, at Γ: the conductivity mass is 0.23, and α uses ⟨√m⟩² = 0.23. Summed over the polar modes, α is 1.71, and with a mean phonon of 16 meV the length √(ħ/2mω) is 31.7 Å. The polaron is bound by 28.8 meV, and its mass is 0.32. None of these numbers for the electrons counts as a value, since they rest on that soft vibration.", "Holes, at a point near k = (0.5, 0, 0.33): the conductivity mass is 0.20, and α uses ⟨√m⟩² = 1.8. Summed over the polar modes, α is 5.08, and with a mean phonon of 16 meV the length √(ħ/2mω) is 11.7 Å. The polaron is bound by 85.6 meV, and its mass is 0.29. With the band's anisotropy, the coupling is taken to add to the polaron's mass as α = 1.98 would in a round band. By direction and band, the masses run from about 0.89 to 21 or more, so one mass stands for them only roughly. None of these numbers for the holes counts as a value, since they rest on that soft vibration, and since in some directions their band turns back short of the energy at which its mass is fitted, which can make the conductivity mass several times too light.", "With so narrow a calculated gap, ε∞ and a light band's mass can be far off, and the polarons' values with them.", "The remaining notes are on the crystal's structure and ground state.", "The ground state's band edges weren't searched for again with spin–orbit coupling, so its gap with that may be too wide.", "In r²SCAN, a gap as narrow as this crystal's is often half the real one, or less."]}, "run_times": {"this_property": ["r²SCAN DFPT Γ-point phonons, permittivity and Born charges with their ground state (22 atoms, 96 k-points, further k-points of its own for the field's response): 7.3 min on 16 vCPUs (Intel Xeon).", "r²SCAN DFPT Γ-point phonons with their ground state (22 atoms, 375 k-points): 18 min on 16 vCPUs (Intel Xeon).", "r²SCAN single point with band energies, 2 runs (22 atoms, 72 k-points): 9 s (bands at 56 k-points) and 73 s (bands at 197 k-points) on 16 vCPUs.", "r²SCAN single point with band energies (22 atoms, 72 k-points, bands at 1 k-point): 34 s on 4 vCPUs (Intel Xeon).", "Together these used 7.1 vCPU-hours."]}}